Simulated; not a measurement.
{"formula": "Ru2HfSi", "space_group": "Fm-3m", "property": "infrared spectrum", "method": {"name": "r²SCAN, from the harmonic vibrations at Γ and the Born charges", "program": "dft", "known_error": "In our tests of r²SCAN on 200 measured infrared and Raman lines of 41 crystals, half of the frequencies were within 1.6% and nine in ten within 7%, soft ones worst, but no intensity was compared with a measurement."}, "notes": ["By symmetry, the optical modes are T2g, seen in Raman spectra alone; and 2T1u, seen in infrared spectra alone.", "Only a few kinds of bond are examined in naming a mode's motion, so it may also stretch others.", "The lines are at their harmonic, transverse frequencies. Stability away from Γ wasn't calculated. Intensities are areas, averaged over directions and for a mole of the formula as it's written. A relative one has the largest as 100, and is null where symmetry forbids the line. Only the main shares of the kinetic energy are given.", "The values leave out spin–orbit coupling.", "The remaining notes are on the crystal's structure and ground state.", "In an intermetallic compound, boride, carbide or silicide of a transition metal, the gap in r²SCAN can be too wide as well as too narrow."], "structure": {"cell": {"a": 6.146}, "sites": [["Ru", "8c", 0.25, 0.25, 0.25], ["Hf", "4a", 0, 0, 0], ["Si", "4b", 0.5, 0.5, 0.5]], "relaxed_in": "r²SCAN", "starting_structure": "a calculated one from the Open Quantum Materials Database"}, "values": {"infrared_active_lines": 2, "strongest_line_cm-1": 197, "its_intensity_km_per_mol": 2528, "total_intensity_km_per_mol": 4244, "highest_polar_longitudinal_frequency_cm-1": 310, "lines": [{"frequency_cm-1": 197, "symmetry": "T1u", "relative_intensity": 100, "raman_active": false, "kinetic_energy": "Ru 50%, Hf 49%"}, {"frequency_cm-1": 244, "symmetry": "T1u", "relative_intensity": 68, "raman_active": false, "kinetic_energy": "Si 91%", "motion": "stretches Ru–Si"}, {"frequency_cm-1": 248, "symmetry": "T2g", "relative_intensity": null, "raman_active": true, "kinetic_energy": "Ru 100%"}]}, "ground_state": {"method": "r²SCAN", "program": "dft", "energy_above_hull_meV_per_atom": 0, "magnetic_order": "none"}, "notes_on_the_results": {"notes": ["The Born charges, as means over directions and each element's atoms, are −5.18 for Ru, 5.83 for Hf and 4.53 for Si. A flat surface's strongest phonon polariton, at which the permittivity is −1, lies at 307 cm⁻¹, and most of its motion is that of lines of higher frequency than the one at 197 cm⁻¹."]}, "run_times": {"this_property": ["r²SCAN DFPT Γ-point phonons, permittivity and Born charges with their ground state (4 atoms, 9×9×9 k-mesh, 14×14×14 k-mesh for the density and further k-points of its own for the field's response): 35 s on 4 vCPUs (AMD EPYC)."]}}